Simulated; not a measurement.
{"series": "O going under CsCl-type RuSi(110)", "what_changes": "the coverage", "about": "These values are gathered from the members' own records, and the series may have further members that aren't given here. A pair of members is compared in the methods that have both. The methods disagree on it if two put it in opposite orders, each by more than any stated margin, and it's otherwise too close to tell if one is within that margin. Signs are counted likewise. A percentage is null where the mean size is within the margin. Agreement between methods doesn't show that they're right.", "quantities": [{"quantity": "the shallow state's energy over that on the face, in eV"}, {"quantity": "the deep state's energy over that on the face, in eV"}, {"quantity": "the barrier from the face to the shallow state, in eV", "methods_and_checks": ["Plane-wave PAW DFT in VASP 6.6.1, with its usual datasets at 450 eV. rev-vdW-DF2 made the structures, from the proposals of the learned potential PET-MAD. RPBE, BEEF-vdW and r²SCAN+rVV10 are single points on those, with all lengths scaled to each one's own lattice. The face is an ideal one, in a small cell with no other defect, and energies are electronic unless they say otherwise. The shallow zone is the first 2 to 3 Å under the face, and the deep one the next as many. The values are for one atom going under, while any others stay on the face. Our check against measurements, mostly quoted ones, had only lone atoms in pure metals, with no halogen and only two on a lattice site. It added the interstitials' zero-point energies. For the deepest H's energy against the enthalpy of solution in the bulk, in 14 cases (H), rev-vdW-DF2 was off by a mean 0.11 eV (24% of their mean size), and by 21% in the changes between them, which met our mark. The first figure is 42% in RPBE, 52% in BEEF-vdW and 23% in r²SCAN+rVV10. For the face's state against the deepest, beside the enthalpy of segregation, in 15 cases (C, S, Si and H), rev-vdW-DF2 was off by a mean 0.29 eV (23% of their mean size), and by 56% in the changes between them, which missed our mark. The first figure is 25% in RPBE, 25% in BEEF-vdW and 30% in r²SCAN+rVV10. Those on a lattice site were off by 0.70 eV (50%) and 0.75 eV (79%), against measurements that we had marked beforehand as weak. For the barriers against measured ones, most of which are of diffusion in the bulk and were set beside the inner hop's, in 15 cases (C, H, N and O), rev-vdW-DF2 was off by a mean 0.24 eV (18% of their mean size), and by 34% in the changes between them, which missed our mark. The first figure is 17% in RPBE, 19% in BEEF-vdW and 19% in r²SCAN+rVV10."], "members": [{"member": "1.4 on each nm²", "rev-vdW-DF2": 3.28, "RPBE": 3.43, "BEEF-vdW": 3.43, "r²SCAN+rVV10": 3.7}, {"member": "5.5 on each nm²", "note": "The layer has rebuilt the face, with one of the film's atoms 1.2 Å off its clean site. The film's sites are counted from that form, and other such forms may be lower. The shallow state has a whole plane of the film shifted sideways by 0.4 Å, so its energy may depend on the slab's size. The shallow state isn't the lowest that was found. A structure with a further guest on another site lies 1.12 eV lower, in rev-vdW-DF2 on the structures' mesh, and such structures weren't sought for themselves.", "rev-vdW-DF2": 2.79, "RPBE": 2.99, "BEEF-vdW": 2.87, "r²SCAN+rVV10": 3.1}], "agreement": {"margin": 0.05, "all methods": {"on_each_member's_sign": {"agree": 2, "disagree": 0}, "on_each_pair's_order": {"agree": 1, "disagree": 0}}, "RPBE against rev-vdW-DF2": {"on_each_member's_sign": {"agree": 2, "disagree": 0}, "on_each_pair's_order": {"agree": 1, "disagree": 0}, "mean_difference": 0.175, "mean_absolute_difference_as_percent_of_the_mean_size": 5.8, "mean_absolute_difference_in_changes_between_members_as_percent_of_their_mean_size": 10.2}, "BEEF-vdW against rev-vdW-DF2": {"on_each_member's_sign": {"agree": 2, "disagree": 0}, "on_each_pair's_order": {"agree": 1, "disagree": 0}, "mean_difference": 0.115, "mean_absolute_difference_as_percent_of_the_mean_size": 3.8, "mean_absolute_difference_in_changes_between_members_as_percent_of_their_mean_size": 14.3}, "r²SCAN+rVV10 against rev-vdW-DF2": {"on_each_member's_sign": {"agree": 2, "disagree": 0}, "on_each_pair's_order": {"agree": 1, "disagree": 0}, "mean_difference": 0.365, "mean_absolute_difference_as_percent_of_the_mean_size": 12.0, "mean_absolute_difference_in_changes_between_members_as_percent_of_their_mean_size": 22.4}}}]}